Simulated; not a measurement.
{"formula": "ZnP2S6", "space_group": "C2/c", "property": "point defect", "of": {"defect": "Co on Zn's site"}, "method": {"name": "r²SCAN supercell at one k-point, searched from several starting structures in PBEsol, corrected for its size, and set against HSE06's band edges", "program": "VASP 6.6.1, with our DFT code for the band edges and the permittivity, and pydefect 0.10.1 for the correction", "known_error": "Twenty-nine levels of Ti to Cu, nearly all in tetrahedral semiconductors, were 0.2 eV from measured ones on average, but both in gaps of over 3.5 eV were 0.8 too high; formation energies were 0.5 eV off for Schottky and Frenkel pairs, nearly all in halides, and a like calculation of neutral oxygen vacancies was 0.8 eV off."}, "notes": ["Charges from +3 to −3 were calculated, in a supercell of 54 atoms whose images lie 11.2 Å apart. There, at one mean-value k-point, away from Γ, VASP relaxed 41 defect structures with PBEsol, and then, with r²SCAN, the best at each charge that the defect held. A relaxation stops, often at its first step in the second functional, once it is predicted to gain under 4 meV more in the first or 8 meV in the second, and that gain is counted. One that runs out of steps may have up to 50 meV left. The size correction (after Kumagai and Oba) uses a static permittivity of 7.5 to 10.8 by axis.", "The remaining notes are on the crystal's structure and ground state.", "The gap in r²SCAN is typically 20 to 30% too narrow, by our tests."], "caution": "Some of these results are doubtful; see the notes after them.", "values": {"host_band_gap_eV": 3.04, "stable_charges": [1, 0, -1, -3], "further_charges_may_be_stable": true, "transition_levels": [{"charges": "+1/0", "above_valence_band_eV": 0.45, "below_conduction_band_eV": 2.59}, {"charges": "0/-1", "above_valence_band_eV": 2.15, "below_conduction_band_eV": 0.89}, {"charges": "-1/-3", "above_valence_band_eV": 2.32, "below_conduction_band_eV": 0.73}], "formation_energy_with_fermi_level_at_valence_band_top_eV": {"+1": -0.2, "0": 0.26, "-1": 2.41, "-2": 4.78, "-3": 7.04}, "formation_energy_with_fermi_level_in_mid_gap_eV": 0.26, "growth_for_these_energies": {"favours_the_defect": "most", "chemical_potentials_from_elements_at_0_K_eV": {"Co": -1.33, "Zn": -2.0}, "in_equilibrium_with": ["the phases into which the crystal would decompose, in its place", "solid P₂S₇ from the Materials Project", "solid P₄S₁₀ from the Materials Project", "solid Zn₄(P₂S₆)₃ from the Materials Project", "solid CoS₂ from the Materials Project"]}, "unpaired_electrons": {"+1": 4, "0": 3, "-1": 2, "-3": 0}, "capture_of_a_carrier": {"charge_before": -1, "captures": "hole", "zero_phonon_line_eV": 2.15, "relaxation_energy_eV": 0.3, "mean_phonon_energy_meV": 44, "huang_rhys_factor": 6.9, "classical_barrier_to_nonradiative_capture_eV": 2.82, "emission_peak_if_radiative_eV": 1.85, "emission_width_at_300_K_eV": 0.33}}, "structure": {"cell": {"a": 12.508, "b": 12.54, "c": 5.671, "beta": 116.63}, "sites": [["Zn", "4e", 0, 0.2132, 0.25], ["P", "8f", 0.219, 0.4152, 0.3005], ["S", "8f", 0.1067, 0.0864, 0.5923], ["S", "8f", 0.1299, 0.2854, 0.1034], ["S", "8f", 0.1515, 0.44, 0.5793]], "relaxed_in": "r²SCAN", "starting_structure": "a calculated one from the Alexandria database"}, "ground_state": {"method": "r²SCAN", "program": "our DFT code", "energy_above_hull_meV_per_atom": 45, "magnetic_order": "none"}, "notes_on_the_results": {"notes": ["Aligned by the mean electrostatic potential, HSE06's valence-band top lies 0.44 eV below r²SCAN's, and its conduction-band bottom 0.26 eV above r²SCAN's, whose gap is 2.35 eV with the supercell's settings. Unless it is said below, a deep level stays put while those edges move, so its depth changes by that edge's shift.", "The level (−1/−3) takes more than one electron at once, but there the charge −2 lies 0.06 eV higher, so near that a negative U isn't shown.", "At a charge of +1, with four unpaired electrons and 72% of the atoms' spin on one Co, it has 4 S at 2.22 to 2.26 Å, where Zn had 4 S at 2.32 to 2.40 Å. At a charge of 0, with three unpaired electrons and 88% of the atoms' spin on one Co, it has 4 S at 2.27 to 2.31 Å, where Zn had 4 S at 2.32 to 2.40 Å. At a charge of −1, with two unpaired electrons and 95% of the atoms' spin on one Co, it has 4 S at 2.28 to 2.34 Å, where Zn had 4 S at 2.32 to 2.40 Å. At a charge of −3, it has 6 S at 2.25 to 2.43 Å, where Zn had 4 S at 2.32 to 2.40 Å, and lies 0.4 Å off the site, and 2 S atoms have moved 0.9 Å towards the defect's site.", "These energies put the crystal 45 meV per atom above its competing phases of other formulas, so it is taken as level with them, which narrows the chemical potentials' range or fixes them.", "At a charge of −1 the defect can capture a hole from the valence-band top, which frees 2.15 eV. The atoms then move, by 2.3 amu^½ Å in mass-weighted distance, and give 0.30 eV to phonons, so the emission peaks at 1.85 eV. Of that relaxation, 0.13 eV is the correction for the cell's size, mostly for the ions' polarisation beyond it. The motion and its forces are only those within the cell. By the forces that set off that motion, the phonons' mean energy is 44 meV, and so the Huang–Rhys factor is 6.9. That makes the band 0.27 eV wide at half its height in the cold, and 0.33 eV at 300 K. The two states' parabolas cross 2.8 eV up, which is the classical barrier to capture without light. Any error in HSE06's gap passes into these energies. Stiff modes rule the phonons' mean energy, so the Huang–Rhys factor is a lower bound. This isn't the light of a transition within Co's own d or f shells, which wasn't calculated. In our tests in GaN, this method's emission peaks were 0.15 to 0.9 eV too low.", "At a charge of −2 at least one starting structure didn't settle, or rearranged the whole cell, and is left out. Where Co has a partly filled d or f shell, its levels are less sure, since r²SCAN misplaces such a shell. At a charge of +3 a state with four unpaired electrons lay lowest in PBEsol, but had some of its charge in a band. So the one that was kept, with no unpaired electrons, may be an excited state, and that charge more stable than it seems.", "With the Fermi level at the valence-band top, the formation energy is 1.11 eV at a charge of +3. By these runs that charge is never stable, and in a larger cell the defect may not keep it.", "With the Fermi level less than 0.20 eV above the valence-band top, or less than 0.70 eV below the conduction-band bottom, its energy is below zero, so it would form until it had pushed the Fermi level back.", "By this method, the last electron at a charge of −3 is bound hardly more deeply, if at all, than one that traps itself in the perfect crystal, which gains 0.64 eV with its self-interaction avoided. So it may belong or pass to the host, and that charge may not be stable. Only the nearest neighbours are listed, so longer bonds may be left out. HSE06 often makes so wide a gap too narrow, by a few tenths of an eV or, in the widest, by over 2 eV, so levels may lie further from one edge or both than is given, and one just inside the true gap may be missed. The edges' error also passes into the formation energies of charged states, and of those with a shallow or localised carrier."]}, "run_times": {"this_property": ["Our DFT code, r²SCAN single point (18 atoms, 24 k-points): 16 s on 4 vCPUs (Intel Xeon).", "Our DFT code, HSE06 single point with band energies (18 atoms, 24 k-points, bands at 3 k-points): 69 s on 16 vCPUs (AMD EPYC).", "Our DFT code, r²SCAN single point with band energies (18 atoms, 45 k-points, bands at 4 k-points): 18 s on 4 vCPUs (Intel Xeon).", "Our DFT code, r²SCAN DFPT Γ-point phonons, permittivity and Born charges with their ground state (18 atoms, 45 k-points, further k-points of its own for the field's response): 35 s on 16 vCPUs (AMD EPYC).", "pydefect, finite-size charge corrections, 46 runs: 1 to 3 s each on 4 vCPUs, summing to 94 s.", "Its runs, timed or not, include those on the perfect crystal, and any on an element, but not those behind its hull of competing phases."]}}